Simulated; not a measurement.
{"formula": "La6Co3Ge", "space_group": "P2_1/m", "property": "magnetic ground state among collinear orders", "method": {"name": "r²SCAN", "program": "dft", "known_error": "On metals of V to Ni other than oxides and halides in our tests, it told rightly whether a magnet has a net moment or is an antiferromagnet in 82 of 96, made strong magnets' net moments 14% too large on average, and gave moments to 13 of 22 that have no magnetic order. Its competing phases and elements may have used any of our builds. Put on one zero, their energies agreed within 0.13 meV per atom in nine of ten, but about one magnetic run in fifty ended in another state."}, "notes": ["r²SCAN puts the magnetic metals Cr, Fe and Co too low in energy beside many of their compounds, so one that has been made can seem unstable, most of all where that element is among its competing phases."], "values": {"magnetic_order": "none", "kind_of_order_is_decided_in_this_method": true, "net_moment_μB_per_formula_unit": 0.0}, "structure": {"cell": {"a": 11.547, "b": 4.134, "c": 12.051, "beta": 108.79}, "sites": [["La", "2e", 0.0502, 0.25, 0.4066], ["La", "2e", 0.0957, 0.25, 0.9306], ["La", "2e", 0.374, 0.25, 0.5481], ["La", "2e", 0.5843, 0.25, 0.9086], ["La", "2e", 0.7188, 0.25, 0.2265], ["La", "2e", 0.7792, 0.25, 0.7415], ["Co", "2e", 0.0351, 0.25, 0.1652], ["Co", "2e", 0.3409, 0.25, 0.9064], ["Co", "2e", 0.8174, 0.25, 0.5027], ["Ge", "2e", 0.4426, 0.25, 0.3043]], "relaxed_in": "r²SCAN", "starting_structure": "a calculated one from the Alexandria database"}, "ground_state": {"method": "r²SCAN", "program": "dft", "energy_above_hull_meV_per_atom": 154}, "notes_on_the_results": {"notes": ["No lower state came from starting with parallel or opposed spins."]}}